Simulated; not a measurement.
{"formula": "TaB", "space_group": "Cmcm", "property": "plasma frequency and Fermi velocity", "method": {"name": "r²SCAN", "program": "The DFT code and BoltzTraP2 26.3.1", "known_error": "In our tests on 28 metals, its plasma frequencies missed the measured ones by 13% in the median and were mostly too high, most of all in the magnets Fe and FeSn, at 1.7 and 2.6 times the measured."}, "notes": ["BoltzTraP2 interpolated the bands from 1870 irreducible k-points. The sums over the Fermi surface are at 300 K, without spin–orbit coupling. The plasma frequency is Drude's, unscreened. All electrons are taken to have one mean free path λ, which isn't calculated. Correlations that make electrons heavier are left out."], "values": {"plasma_frequency_eV": 5.12, "rms_fermi_velocity_1e5_m_per_s": 7.52, "resistivity_times_mean_free_path_1e-16_ohm_m2": 14.6, "lowest_plasma_frequency_eV": 4.4, "highest_plasma_frequency_eV": 5.48, "resistivity_times_mean_free_path_along_best_axis_1e-16_ohm_m2": 12.9, "resistivity_times_mean_free_path_along_worst_axis_1e-16_ohm_m2": 19.3}, "structure": {"cell": {"a": 3.279, "b": 8.683, "c": 3.155}, "sites": [["Ta", "4c", 0, 0.1455, 0.25], ["B", "4c", 0, 0.44, 0.25]], "relaxed_in": "r²SCAN", "starting_structure": "a measured one from the Crystallography Open Database"}, "ground_state": {"method": "r²SCAN", "program": "dft", "energy_above_hull_meV_per_atom": 0, "magnetic_order": "none"}, "notes_on_the_results": {"notes": ["The plasma frequency is 5.48 eV along c, 5.41 along b and 4.40 along a, with a root mean square of 5.12.", "The resistivity times λ is 12.9 × 10⁻¹⁶ Ω m² along c, 13.0 along b and 19.3 along a, with a harmonic mean of 14.6."]}, "run_times": {"this_property": ["r²SCAN single point with band energies, 4 runs (4 atoms, 972 k-points): from 7 s (bands at 268 k-points) to 13 s (bands at 688 k-points) on 4 vCPUs (Intel Xeon), summing to 35 s.", "r²SCAN single point with band energies (4 atoms, 972 k-points, bands at 1,870 k-points): 5 s on 16 vCPUs (AMD EPYC).", "BoltzTraP2, band interpolation and Boltzmann transport, 3 runs (4 atoms, 3 bands): from 8 s (268 irreducible k-points) to 19 s (1,870 irreducible k-points) on 4 vCPUs (Intel Xeon), summing to 35 s.", "Together these used 6.0 vCPU-minutes."]}}